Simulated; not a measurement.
{"formula": "Sc5Rh2PdIn2", "space_group": "P4/mbm", "property": "optical response and colour of a metal", "method": {"name": "r²SCAN", "program": "dft", "known_error": "In our tests on 21 metals, its reflectance near 633 nm missed the measured one by 4 percentage points in the median, but by 19 to 28 in copper, TiN and AuAl₂, and in an earlier test by 38 in VN."}, "notes": ["The spectrum is that of independent particles, without local fields or spin–orbit coupling. The free electrons' damping isn't calculated, but taken as 0.1 eV. The transitions between bands are smeared by 0.1 eV, and their lifetimes, which would smooth peaks and dips, are left out.", "A reflectance is a flat surface's at normal incidence, and the colour is that of its mirror reflection in daylight. They and ε are means over polarisations. The film is free-standing and has that mean ε, and the sunlight is AM1.5G. The sphere is far smaller than the wavelength, and a value for a range is a mean over photon energy.", "The lowest plasmon is taken as the first energy at which ε₁ rises through zero with an ε₂ under 2, or under 5 if that zero is sharp. The strongest peak of energy loss can lie far higher. Over 8 eV ε₁ often grazes zero, so the plasmon can be many eV wide, and another zero could have counted. Its energy hasn't been tested against measurement."], "structure": {"cell": {"a": 10.978, "c": 3.351}, "sites": [["Sc", "2c", 0, 0.5, 0.5], ["Sc", "8j", 0.0721, 0.1973, 0.5], ["Rh", "4g", 0.3662, 0.8662, 0], ["Pd", "2a", 0, 0, 0], ["In", "4g", 0.1722, 0.6722, 0]], "relaxed_in": "r²SCAN", "starting_structure": "a calculated one from the Alexandria database"}, "values": {"unscreened_plasma_energy_of_free_electrons_eV": 2.81, "least_unscreened_plasma_energy_over_polarisations_eV": 2.29, "polarisation_of_plasmon_and_onset": "along c", "lowest_plasmon_eV": 12.09, "interband_onset_eV": null, "reflectance_percent": {"450 nm": 50, "550 nm": 51, "633 nm": 54, "650 nm": 54}, "permittivity_at_633_nm": {"ε1": -0.66, "ε2": 20}, "interband_ε2": {"0.5 eV": 79, "0.75 eV": 60, "1 eV": 41, "1.25 eV": 27, "1.5 eV": 19, "2 eV": 19, "3 eV": 14, "5 eV": 9.5}, "plasmonic_quality_−ε1/ε2_at_633_nm": 0.03, "colour_CIELAB": {"L*": 77, "a*": 3, "b*": 1, "C*": 3}, "sunlight_absorbed_by_an_opaque_piece_percent": 42, "daylight_through_a_10_nm_film_percent": 26, "width_of_hyperbolic_range_eV": 0.0, "absorption_of_a_small_sphere_in_water_um2_per_um3": {"400 to 700 nm": 16, "700 to 1350 nm": 5.8}, "mean_interband_ε2_from_800_to_2500_nm": 44}, "ground_state": {"method": "r²SCAN", "program": "dft", "energy_above_hull_meV_per_atom": 111, "magnetic_order": "none"}, "notes_on_the_results": {"notes": ["The free electrons' plasma energy is 2.81 eV (2.3 across c and 3.6 along c). The plasmon is given for light polarised along c, where the crystal conducts best. That polarisation's ε₁ first rises through zero at 1.52 eV, but with an ε₂ of 21 that is too damped to count as a plasmon. The lowest zero that is sharp, or has little loss, is the plasmon at 12.09 eV.", "For light polarised along c, the ε₂ of the transitions between bands is already over 1 at 0.3 eV, the lowest energy that is looked at, so no onset is given. A clear window, in which it stays under 1 just above the plasmon, is looked for only where the plasmon lies under 5 eV.", "At 633 nm, by axis, ε is 0.18 + 18i across c and −2.3 + 24i along c. Depending on the polarisation, it reflects 51% across c and 58% along c, a contrast of 7 points.", "The absorption of a small sphere of it in water has no strong, clear peak between 0.5 and 5 eV, but rises to 55 μm² per μm³ by 5 eV. The sphere's plasmon needs ε₁ near −3.5 and a small ε₂.", "From 1.52 eV to 1.86 eV, ε₁ is negative for one polarisation and positive for another, and that is the widest of several such stretches. But to count as hyperbolic it has to be larger in size than ε₂ in both, and no such range is 0.05 eV wide. Within that stretch it comes nearest at 1.59 eV, where ε is −1.9 + 19i across c and 2.0 + 21i along c."]}, "run_times": {"this_property": ["r²SCAN single point with independent-particle optics (20 atoms, 144 k-points, 72-point k-mesh for the optics, 334 bands, k·p interpolation between the k-points): 5.5 min on 4 vCPUs (Intel Xeon)."]}}